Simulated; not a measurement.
{"formula": "Na2Al2Si3O10·3H2O", "space_group": "Cc", "property": "Bader charges", "method": {"name": "r²SCAN, with Bader's analysis of the density", "program": "our DFT code", "known_error": "In our tests on over 100 crystals, our DFT code's and VASP's mean charges of an element differed by 0.01 e in the median, and by about 0.3 e at most, in perchlorates, where our DFT code's match a calculation with all the electrons."}, "notes": ["Sites are numbered by element in the order of the structure's list, and are given only where an element's atoms differ by 0.05 e or more.", "A Bader charge is not an oxidation state: in a salt it's usually smaller, and in an alloy it also counts how the atoms share the space.", "Our own script averages the atoms' charges, and gives any maximum of the density on a bond between two like atoms of a non-metal or metalloid to those atoms.", "The remaining notes are on the crystal's structure and ground state.", "The gap in r²SCAN is typically 20 to 30% too narrow, by our tests."], "caution": "The crystal's structure or ground state is in some doubt; see the notes after the results.", "structure": {"cell": {"a": 6.478, "b": 19.244, "c": 9.928, "beta": 111.26}, "sites": [["Na", "4a", 0, 0.1211, 0], ["Na", "4a", 0.176, 0.3289, 0.6725], ["Al", "4a", 0.1821, 0.2155, 0.432], ["Al", "4a", 0.2784, 0.0411, 0.6108], ["H", "4a", 0.1068, 0.459, 0.5221], ["H", "4a", 0.3129, 0.4719, 0.6573], ["H", "4a", 0.3568, 0.1368, 0.8958], ["H", "4a", 0.3217, 0.2113, 0.9424], ["H", "4a", 0.5784, 0.4875, 0.352], ["H", "4a", 0.3695, 0.5032, 0.3825], ["Si", "4a", 0.0637, 0.3302, 0.2071], ["Si", "4a", 0.3267, 0.3649, 0.9982], ["Si", "4a", 0.3644, 0.0803, 0.3315], ["O", "4a", 0.0158, 0.0778, 0.5526], ["O", "4a", 0.1228, 0.3979, 0.8605], ["O", "4a", 0.2016, 0.2974, 0.3637], ["O", "4a", 0.3205, 0.1623, 0.9692], ["O", "4a", 0.2254, 0.1503, 0.3248], ["O", "4a", 0.2449, 0.4371, 0.5824], ["O", "4a", 0.2334, 0.3404, 0.1207], ["O", "4a", 0.2661, 0.0414, 0.1783], ["O", "4a", 0.3581, 0.0288, 0.4598], ["O", "4a", 0.4617, 0.0969, 0.735], ["O", "4a", 0.365, 0.2215, 0.6121], ["O", "4a", 0.4248, 0.4727, 0.3253], ["O", "4a", 0.4096, 0.2976, 0.931]], "relaxed_in": "r²SCAN", "starting_structure": "a calculated one from the Materials Project"}, "values": {"mean_charges_e": {"Na": 0.9, "Al": 2.58, "H": 0.61, "Si": 3.34, "O": -1.59}, "charges_of_unlike_sites_e": {"O1": -1.69, "O2": -1.7, "O3": -1.69, "O4": -1.27, "O5": -1.7, "O6": -1.27, "O7": -1.7, "O8": -1.69, "O9": -1.68, "O10": -1.68, "O11": -1.7, "O12": -1.22, "O13": -1.68}, "mean_basin_volumes_Å3": {"Na": 9.4, "Al": 3.5, "H": 2.0, "Si": 2.7, "O": 18.1}}, "ground_state": {"method": "r²SCAN", "program": "our DFT code", "energy_above_hull_meV_per_atom": 28, "magnetic_order": "none"}, "notes_on_the_results": {"notes": ["The basins leave out 2% of the cell, where the density is under 0.001 electrons per bohr³.", "The remaining notes are on the crystal's structure and ground state.", "The crystal's relaxation moved far from the starting structure."]}, "run_times": {"this_property": ["Our DFT code, r²SCAN single point with Bader charges (52 atoms, 80 k-points): 39 s on 16 vCPUs (AMD EPYC)."]}}